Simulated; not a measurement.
{"formula": "La4Cu6MnS10", "space_group": "P-1", "property": "the gap and the moments in a hybrid functional", "method": {"name": "a hybrid functional, starting from the crystal as relaxed in r²SCAN", "program": "dft", "settings": {"hybrid": "B3LYP"}, "run_in": "B3LYP", "as_run": ["The DFT code calculated the crystal as relaxed in r²SCAN, with no atom moved and in its magnetic order, in B3LYP, which has 20% exact exchange at every range, with parameters fitted to molecules."], "in_general": "Bands and any moments are made self-consistent in the hybrid from the ground state's magnetic order, with atoms held and without spin–orbit coupling. The less a crystal screens, the more exact exchange it needs. In our tests against 125 nonmagnetic solids' measured gaps, HSE06 was mostly nearer where PBE0 gave under 5 eV, which averaged 0.5 too wide. PBE0 was nearer above. Beyond 6.5 eV both fell short. The DFT code gives the levels and the moments, and our own scripts find the band edges among them."}, "notes": ["The DFT code calculated the crystal as relaxed in r²SCAN, with no atom moved and in its magnetic order, in B3LYP, which has 20% exact exchange at every range, with parameters fitted to molecules."], "structure": {"cell": {"a": 6.604, "b": 7.301, "c": 8.822, "alpha": 83.56, "beta": 74.3, "gamma": 89.86}, "sites": [["La", "2i", 0.2234, 0.426, 0.6722], ["La", "2i", 0.4421, 0.0899, 0.2523], ["Cu", "2i", 0.057, 0.8391, 0.5492], ["Cu", "2i", 0.1671, 0.4041, 0.0734], ["Cu", "2i", 0.2764, 0.7039, 0.1543], ["Mn", "1a", 0, 0, 0], ["S", "2i", 0.0293, 0.9142, 0.283], ["S", "2i", 0.1802, 0.4069, 0.3315], ["S", "2i", 0.1804, 0.6924, 0.9187], ["S", "2i", 0.372, 0.2056, 0.9258], ["S", "2i", 0.41, 0.7707, 0.4997]], "relaxed_in": "r²SCAN", "starting_structure": "a measured one from the Crystallography Open Database"}, "values": {"band_gap_by_B3LYP_in_eV": 2.9}, "notes_on_the_results": {"notes": ["Band gap (B3LYP): 2.90 eV, direct. That is in the zone of the magnetic cell, which is twice as large as the crystal's primitive cell and folds its bands. r²SCAN's own gap is 1.73 eV, and direct.", "Moments in B3LYP: Mn 4.38 (4.34 before) μB, with a net moment of 0.00 μB per formula unit."]}, "run_times": {"this_calculation": ["B3LYP single point with band energies (42 atoms, 8 k-points, bands at 5 k-points, spin-polarised): 3.5 min on 32 vCPUs (AMD EPYC)."]}}